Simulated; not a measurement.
{"formula": "CoPd2Te4", "space_group": "C2/m", "property": "magnetic ground state among collinear orders", "method": {"name": "r²SCAN", "program": "dft", "known_error": "On metals of V to Ni other than oxides and halides in our tests, it told rightly whether a magnet has a net moment or is an antiferromagnet in 82 of 96, made strong magnets' net moments 14% too large on average, and gave moments to 13 of 22 that have no magnetic order. Its competing phases and elements may have used any of our builds. Put on one zero, their energies agreed within 0.13 meV per atom in nine of ten, but about one magnetic run in fifty ended in another state."}, "notes": ["The moments are spins alone, and a site's is that within a sphere whose radius is about 0.4 of its atom's shortest bond.", "The values with spin–orbit coupling rest on a further run, with no atom moved and the spins started along c. All the others leave it out.", "Plain r²SCAN's moments in the antiferromagnetic metals that we tested were about right where the measured ones are large, but 1 to 2 μB too high where those are about 2 μB or less. Plain r²SCAN also gives moments, small or large, to many metals that have no magnetic order."], "caution": "Some of these results are doubtful; see the notes after them.", "values": {"magnetic_order": "antiferromagnetic", "kind_of_order_is_decided_in_this_method": true, "net_moment_μB_per_formula_unit": 0.0, "site_moments_μB": {"Co": [1.58, -1.58]}, "with_spin_orbit": {"sizes_of_spin_moments_μB": {"Co": 1.57}}, "without_it_on_the_same_k_points": {"sizes_of_spin_moments_μB": {"Co": 1.58}}, "list_of_orders": [{"order": "parallel spins (1.2 μB on Co)", "energy_meV_per_magnetic_atom": 0}, {"order": "the ground state's order (spins opposed in none of the Co–Co pairs at 4.07 Å, none at 6.79 Å, all at 6.86 Å and all at 6.93 Å)", "energy_meV_per_magnetic_atom": 0.1}, {"order": "spins opposed in all of the Co–Co pairs at 4.07 Å, half at 6.79 Å, half at 6.86 Å and all at 6.93 Å (1.2 μB on Co)", "energy_meV_per_magnetic_atom": 4.1}, {"order": "spins opposed in all of the Co–Co pairs at 4.07 Å, half at 6.79 Å, half at 6.86 Å and none at 6.93 Å (1.3 μB on Co)", "energy_meV_per_magnetic_atom": 9.1}]}, "structure": {"cell": {"a": 12.913, "b": 4.116, "c": 6.971, "beta": 121.99}, "sites": [["Co", "2a", 0, 0, 0], ["Pd", "4i", 0.2584, 0, 0.2741], ["Te", "4i", 0.1124, 0, 0.4463], ["Te", "4i", 0.3756, 0, 0.0346]], "relaxed_in": "r²SCAN", "starting_structure": "a calculated one from the Alexandria database"}, "ground_state": {"method": "r²SCAN", "program": "dft", "energy_above_hull_meV_per_atom": 59}, "notes_on_the_results": {"notes": ["By their coarse meshes of k-points, the list's energies can be several meV off.", "Spins are parallel out to 6.78 Å, and opposed in all of the Co–Co pairs at 6.84 Å and in all at 6.97 Å. The spins form alternating (001) layers, 5.9 Å apart.", "This is the lowest state found from 12 collinear starts. The list's distances and energies, per Co, are from rougher runs with fewer k-points, on the structure relaxed from parallel spins. With the two compared states relaxed and with the full k-points, this state lies 9.3 meV per Co below parallel spins. The list leaves out further states, from +15.3 up."]}}